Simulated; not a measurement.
{"formula": "CoGa", "space_group": "Pm-3m", "property": "dilute substitutional solute", "of": {"solute": "Sr"}, "method": {"name": "r²SCAN supercell, relaxed in a fixed cell and corrected for its strain", "program": "dft", "known_error": "In pure non-magnetic metals, plain r²SCAN missed 22 measured heats of solution by 0.13 eV on average and up to 0.5, 32 changes of volume by 0.6 Å³ and up to 3.8, with transition metals' the worst, and 18 bindings with a vacancy by 0.07 eV and up to 0.2, and all three heats at saturation were 0.3 to 0.7 eV too high; no compound was checked; no magnet was checked in this functional."}, "notes": ["One atom of Sr took the place of one of Ga or Co in an antiferromagnetic supercell of 64 atoms that repeats every 9.9 Å, and the atoms were relaxed in the fixed cell. Each of two unlike sites was calculated.", "The remaining notes are on the crystal's structure and ground state.", "r²SCAN can give a metal moments that are too large, or that the real one lacks, and can choose the wrong order."], "caution": "Some of these results are doubtful; see the notes after them.", "values": {"replaces": "Ga", "heat_of_solution_from_its_element_eV": 4.0, "chemical_potential_of_the_replaced_atom_for_that_heat_from_its_element_eV": -0.38, "heat_of_solution_at_saturation_eV": 5.05, "change_of_volume_Å3_per_solute_atom": 16.0}, "structure": {"cell": {"a": 2.856}, "sites": [["Co", "1a", 0, 0, 0], ["Ga", "1b", 0.5, 0.5, 0.5]], "relaxed_in": "r²SCAN", "starting_structure": "a measured one from the Crystallography Open Database"}, "ground_state": {"method": "r²SCAN", "program": "dft", "energy_above_hull_meV_per_atom": 0, "magnetic_order": "antiferromagnetic"}, "notes_on_the_results": {"notes": ["Its heat of solution on Ga is 4.00 eV, counted from fcc Sr (space group Fm-3m, ferromagnetic in r²SCAN, unlike the real metal; the moments lower that metal by about 8 meV per Sr atom). That is for the growth of the host that favours the solute most, with a chemical potential, counted from the element at 0 K, of −0.38 eV for Ga, in equilibrium with elemental Co. The heat would be 5.00 eV on Co, in the growth that favours each. So those differences needn't be site preferences. The Sr prefers the site of Ga to that of Co by 1.15 eV where the host is grown poorest in Ga, and the site of Ga to that of Co by 0.86 eV where it is poorest in Co. At saturation the heat on Ga is 5.05 eV, with chemical potentials, counted from the elements at 0 K, of −1.05 eV for Sr and −0.38 eV for Ga, in equilibrium with elemental Co and solid SrGa₂ from the Materials Project. The higher the heat at saturation, the less dissolves.", "With the Sr on Ga, relaxing moves the nearest atoms: 8 Co by 0.15 Å outwards; 6 Ga by 0.04 Å outwards. The Sr stays on the site, and as nearest neighbours has 8 Co at 2.62 Å and 6 Ga at 2.86 to 2.92 Å. By the cell's stress and the host's bulk modulus, each atom of Sr would swell the crystal by 16.0 Å³, or 137% of a mean atom's volume. For the fixed cell's strain, 0.13 eV has been taken off its energy there. For a large misfit, larger cells changed the heats by up to 0.2 eV in our three tests, and may change them by more. The Sr has next to no moment.", "With the Sr on Co, a check fails. It changes the moments of atoms over 5.6 Å away by up to 0.4 μB, so the supercell has left the crystal's magnetic state. That bears only on a much dearer site's figure.", "No site between the atoms was calculated. Each cell was relaxed again after the Sr had been pushed 0.3 Å off its place, so that no symmetry could hold it. That gained no more than 0.02 eV. A lower form may still have been missed. Zero-point motion and the entropy of vibrations are left out.", "The remaining notes are on the crystal's structure and ground state.", "In its magnetic order, a distortion strains the crystal by up to 1.9%, which is averaged out in the structure that is given."]}, "run_times": {"this_property": ["Choice of a supercell: 3 s on 16 vCPUs (Intel Xeon).", "r²SCAN single point (4 atoms, 3,072 k-points, spin-polarised): 13 s on 4 vCPUs (AMD EPYC).", "r²SCAN single point, 2 runs (4 atoms, 3,072 k-points, spin-polarised): 9 to 15 s each on 4 vCPUs (AMD EPYC).", "r²SCAN single point, 2 runs (64 atoms, 192 k-points, spin-polarised): 2.6 to 3.9 min each on 16 vCPUs (AMD EPYC).", "r²SCAN relaxation in a fixed cell, 6 runs (64 atoms, 3×3×3 k-mesh, spin-polarised): from 40 s (4 steps) to 6.0 min (5 steps) on 16 vCPUs (AMD EPYC), summing to 14 min.", "Together these used 5.6 vCPU-hours.", "Its runs, timed or not, include those on the perfect crystal, but not any shared ones behind its elements' energies and its competing phases."]}}